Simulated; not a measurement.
{"formula": "Sc3Rh4Sn", "space_group": "R-3m", "property": "Mössbauer parameters", "of": {"nucleus": "119Sn"}, "method": {"name": "r²SCAN", "program": "dft", "known_error": "In our tests its isomer shifts missed 27 measured ones by 0.12 mm/s on average, and its splittings were typically a quarter off, and too large for tin(II)."}, "notes": ["The parameters are for atoms at rest. Velocities are for the γ ray of 23.87 keV. The splitting has the sign of eQVzz, for the excited level's tabulated quadrupole moment Q of −132 mb (Stone, IAEA, INDC(NDS)-0833, 2021).", "The isomer shift is against CaSnO₃ or SnO₂, from the density at the nucleus by a straight line that is fitted to the measured shifts of 27 sites. How well it ranks similar crystals hasn't been tested.", "Spin–orbit coupling is left out, which can move the gradients at and beside Sn. In our tests it moved some heavy elements' by next to nothing, and Bi's in Bi₂Se₃ by over half."], "values": {"sites": {"Sn": {"isomer_shift_mm_per_s": 1.35, "quadrupole_splitting_mm_per_s": -0.04, "Vzz_1e21_V_per_m2": 0.43, "asymmetry": 0, "Vzz_axis": "along c (towards a neighbouring Rh)"}}}, "structure": {"cell": {"a": 4.53, "c": 22.257}, "sites": [["Sc", "3a", 0, 0, 0], ["Sc", "6c", 0, 0, 0.2482], ["Rh", "6c", 0, 0, 0.1232], ["Rh", "6c", 0, 0, 0.3744], ["Sn", "3b", 0, 0, 0.5]], "relaxed_in": "r²SCAN", "starting_structure": "a calculated one from the Alexandria database"}, "ground_state": {"method": "r²SCAN", "program": "dft", "energy_above_hull_meV_per_atom": 17, "magnetic_order": "none"}, "notes_on_the_results": {"notes": ["At Sn, a coarser mesh of k-points changes the quadrupole splitting by 0.01 mm/s.", "By Löwdin's projections, Sn's valence shell holds 1.33 s and 3.01 p electrons, of which the p orbital along the axis of Vzz holds 1.00 electrons, and the two across it 1.00 each on average. These counts move charge from anions to cations, so they compare only between sites with like neighbours, and to about 0.03 electron. In our tests an imbalance of under 0.2 electron followed the gradient poorly. In a few test crystals an s electron was worth about +3.6 mm/s of shift, and a p electron −0.4."]}, "run_times": {"this_property": ["r²SCAN single point with electric field gradients (8 atoms, 2,916 k-points): 13 s on 16 vCPUs (AMD EPYC).", "r²SCAN single point with electric field gradients (8 atoms, 1,372 k-points): 21 s on 4 vCPUs (AMD EPYC).", "r²SCAN single point (8 atoms, 864 k-points, spin-polarised): 45 s on 16 vCPUs (AMD EPYC).", "Together these used 17 vCPU-minutes."]}}